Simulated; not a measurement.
{"formula": "HfZr3Se8", "space_group": "R-3m", "property": "electric field gradients and quadrupole couplings", "method": {"name": "r²SCAN+rVV10", "program": "dft", "known_error": "These runs use's own PAW data, which differ from the ground state's."}, "notes": ["The gradients are for atoms at rest. Vzz is the tensor's principal value of largest size. A coupling is the size of eQVzz/h, for the isotope's tabulated quadrupole moment Q (Stone, IAEA, INDC(NDS)-0833, 2021). A site's number counts its element's sites in the structure's order.", "Spin–orbit coupling is left out, which can move the gradients at and beside Hf. In our tests it moved some heavy elements' by next to nothing, and Bi's in Bi₂Se₃ by over half.", "The remaining notes are on the crystal's structure and ground state.", "With spin–orbit coupling a gap in r²SCAN+rVV10 is usually too narrow, so it needn't be nearer the real one than the gap without."], "caution": "The crystal's structure or ground state is in some doubt; see the notes after the results.", "structure": {"cell": {"a": 7.564, "c": 19.052}, "sites": [["Hf", "3a", 0, 0, 0], ["Zr", "9e", 0.5, 0, 0], ["Se", "6c", 0, 0, 0.251], ["Se", "18h", 0.1653, 0.8347, 0.082]], "relaxed_in": "r²SCAN+rVV10", "starting_structure": "a calculated one from the Alexandria database"}, "values": {"sites": {"Hf": {"Vzz_1e21_V_per_m2": -5.39, "asymmetry": 0.0, "Vzz_axis": "along c", "isotope": "177Hf", "quadrupole_coupling_size_MHz": 439, "highest_NQR_line_MHz": 94.2}, "Zr": {"Vzz_1e21_V_per_m2": -2.03, "asymmetry": 0.08, "isotope": "91Zr", "quadrupole_coupling_size_MHz": 8.63, "highest_NQR_line_MHz": 2.58}, "Se1": {"Vzz_1e21_V_per_m2": 0.037, "asymmetry": 0.0}, "Se2": {"Vzz_1e21_V_per_m2": 0.67, "asymmetry": 0.39}}}, "ground_state": {"method": "r²SCAN+rVV10", "program": "dft", "energy_above_hull_meV_per_atom": 10, "magnetic_order": "none"}, "notes_on_the_results": {"notes": ["The remaining notes are on the crystal's structure and ground state.", "The crystal's relaxation began in space group C2/m with 12 atoms in the primitive cell, and ended within 0.03 Å of the higher symmetry of space group R-3m.", "At its size, the gap in r²SCAN+rVV10 is typically 20 to 40% too narrow, by our tests, and can be under half the real one."]}, "run_times": {"this_property": ["r²SCAN+rVV10 single point with electric field gradients (12 atoms, 5×5×5 k-mesh): 32 s on 4 vCPUs (Intel Xeon)."]}}